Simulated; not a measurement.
{"material": "amorphous SiO₂/largely crystalline HfO₂ with an oxide layer of 75% Ta and 25% Be", "family": "dipole layers between amorphous silica and largely crystalline hafnia", "design": {"dopant": "Ta", "codopant": "Be", "share": 25}, "added_cations_1e14_per_cm2": {"Be": 1.81, "Ta": 5.44}, "method": "Learned potentials made this structure. NEP89 quenched the two films, and PET-MAD relaxed them, and then, with every mass set to 25 u, melted the middle of the stack at 5000 K, held it at 3200 K for 4.5 ps, cooled it to 1400 K in 9 ps and then to 100 K, and relaxed it. r²SCAN at 500 eV (PAW, Γ point, dipole correction) then relaxed it for up to 12 steps, towards 0.12 eV/Å. Atoms tagged 0 stayed where the potentials put them, and those tagged 2 moved as one body. The undoped stacks' and crystalline oxides' values were calculated beforehand in the DFT code, with the same PAW files. A threshold shift is the vacuum step of a blank, which is the same stack with a layer of HfO₂, less this stack's.", "check_against_measurements": "This method missed its check: for six elements, differences between mean shifts were 0.32 V off, where 0.25 was allowed and predicting no change gives 0.44. That supports a large change's direction, and not its size. The other quantities are unchecked. No measured shift was compared for Be.", "limits": "There is no silicon channel, gate metal or fixed charge, and the layer was put at the interface by hand. The potentials have no explicit long-range electrostatics. PET-MAD's energies favour large dipoles more than r²SCAN's do, so it probably exaggerates differences between layers. The slab's free faces can set its gap. The melt's height is fixed by an assumed volume for each oxide, which the added thickness mostly repeats.", "note": "This is one small glass. Its step scatters from glass to glass by 0.6 to 1.2 V, depending on the layer, so only the mean of many is a prediction. A state's shares are as the DFT code divides it among the atoms, and another division would give other shares.", "zero_of_the_shifts": "The blank only adds HfO₂ to HfO₂, which should shift nothing, yet its vacuum step lies 0.26 ± 0.05 V from that of the stack with no layer, for an unknown cause. So the zero of these shifts is unsure by about that much, and those from the blank were mostly more negative than the measured ones. This layer's mean shift is negative from the blank and positive from the stack with no layer, so the calculation doesn't show which way it moves a threshold.", "threshold_shift_of_all_cells_V": {"mean": -0.051, "standard_error": 0.069, "cells": 128, "mean_from_the_stack_with_no_layer": 0.214}, "r2SCAN": {"vacuum_step_hafnia_less_silica_eV": -2.546, "slab_gap_eV": 3.221, "highest_filled_state_shares": {"O": 0.94, "Si": 0.04, "Hf": 0.0, "Be": 0.02, "Ta": 0.0}, "lowest_empty_state_shares": {"O": 0.39, "Si": 0.01, "Hf": 0.1, "Be": 0.0, "Ta": 0.51}, "threshold_shift_V": 0.962, "largest_force_left_eV_per_angstrom": 0.097, "dopants": {"Be": {"effective_coordination_number": 2.89, "oxygen_bond_angstrom": 1.526, "share_of_its_oxygens_on_Si": 0.83, "share_of_its_oxygens_on_Hf": 0.0}, "Ta": {"effective_coordination_number": 4.61, "oxygen_bond_angstrom": 1.907, "share_of_its_oxygens_on_Si": 0.42, "share_of_its_oxygens_on_Hf": 0.38}}, "Si_O_Si_bridges": 41, "oxygens_on_one_Si": 14, "O_O_bonds": 0}, "structure_from_the_learned_potentials": {"cell_angstrom": [10.5, 10.5, 29.0], "elements": "O O Si O O O O Si O O O Si O O O Si O Si Si O O O O O O O Si O Si Si O O O Si O O Si O Si O Si O O O O Si O O Si O Si O O O O Si O O Si O O Si Si O O Si Si O Si Si O O O Hf O Hf O Hf Hf Hf Hf Hf O O O O O Hf O O O O O O O Hf O Hf O Hf O Hf O O Hf O Hf O Hf O O O Hf O O O O Hf O O O O O Hf O Hf Hf O O O Hf O Hf O O O O Hf O Hf O O O O Be Be O O O O O Ta Ta O O O Ta Ta O O O O Ta O O O Ta O O", "tags": "0111011001111001111101001101100101010000011001100000110001111011000011011112221212222212111212112221222111221211112221221212112112111111222221211111111111111111111111111", "positions_angstrom": [[8.967, 6.445, 8.112], [8.271, 8.627, 14.805], [1.576, 3.322, 11.777], [4.916, 6.848, 9.612], [9.405, 0.626, 7.998], [7.112, 5.193, 11.284], [9.453, 4.902, 10.297], [9.169, 3.607, 6.243], [5.308, 5.463, 5.284], [4.526, 1.886, 13.971], [8.224, 7.078, 12.759], [7.19, 6.788, 11.542], [3.226, 7.654, 11.625], [7.286, 8.563, 7.875], [1.901, 3.538, 7.525], [2.137, 9.728, 13.551], [9.347, 0.179, 10.968], [2.05, 4.367, 8.896], [9.911, 10.407, 9.383], [2.941, 9.492, 9.662], [4.008, 9.13, 7.364], [3.643, 4.691, 9.068], [6.119, 5.39, 7.717], [0.86, 5.498, 8.785], [1.605, 3.514, 10.192], [5.302, 9.208, 10.536], [3.455, 10.267, 8.36], [8.239, 2.748, 11.04], [10.458, 0.605, 12.092], [6.698, 5.622, 6.165], [3.082, 10.198, 5.202], [0.883, 0.383, 9.712], [2.336, 0.606, 7.536], [8.244, 7.053, 14.363], [7.866, 4.524, 5.818], [9.844, 0.253, 13.582], [9.377, 0.523, 6.371], [7.292, 7.122, 5.809], [1.704, 3.716, 5.922], [3.676, 7.601, 5.069], [1.979, 0.696, 5.941], [1.419, 10.2, 12.077], [7.76, 7.499, 10.222], [3.804, 6.419, 7.249], [4.608, 0.813, 8.883], [4.385, 2.216, 12.419], [6.647, 0.845, 10.434], [8.884, 2.026, 5.918], [8.414, 7.812, 8.786], [9.402, 3.874, 7.828], [4.685, 5.792, 8.44], [0.396, 0.261, 5.793], [1.054, 4.558, 12.72], [3.095, 3.153, 12.264], [2.661, 4.949, 5.359], [9.754, 5.168, 8.733], [0.123, 4.007, 5.56], [0.524, 2.121, 12.091], [7.048, 1.845, 11.611], [5.802, 2.843, 11.948], [1.776, 0.45, 14.621], [7.172, 8.71, 6.242], [8.442, 4.298, 11.386], [4.166, 0.918, 11.462], [8.358, 9.813, 5.872], [4.127, 9.036, 5.748], [3.829, 6.07, 5.666], [2.122, 2.226, 5.365], [4.645, 7.781, 10.922], [5.144, 0.276, 10.32], [5.762, 9.239, 5.576], [9.653, 8.823, 9.075], [5.686, 9.573, 18.374], [7.434, 3.222, 18.614], [5.823, 1.983, 18.238], [3.886, 9.465, 22.396], [0.385, 5.584, 23.876], [2.134, 1.628, 23.5], [3.854, 8.6, 18.144], [7.382, 4.221, 22.406], [5.6, 5.831, 19.848], [2.135, 6.88, 23.504], [9.125, 5.631, 21.925], [7.387, 8.029, 23.931], [9.122, 0.38, 21.913], [0.384, 8.026, 23.927], [3.906, 9.775, 20.246], [0.384, 4.218, 22.402], [8.89, 9.831, 18.352], [3.896, 9.502, 16.399], [1.318, 5.06, 15.439], [5.637, 8.35, 22.116], [5.54, 4.501, 18.316], [2.133, 5.63, 21.921], [0.692, 6.948, 19.404], [0.111, 8.713, 18.283], [7.382, 2.776, 23.929], [7.384, 9.467, 22.397], [9.131, 3.104, 22.113], [9.275, 5.948, 19.732], [9.134, 8.35, 22.112], [0.383, 9.466, 22.398], [7.379, 0.334, 23.871], [0.45, 4.513, 20.266], [7.388, 8.449, 18.683], [0.254, 9.698, 16.514], [9.13, 1.63, 23.499], [5.633, 3.104, 22.115], [2.107, 0.396, 19.866], [5.636, 5.633, 21.923], [7.35, 1.754, 20.148], [9.267, 4.55, 18.355], [0.316, 3.2, 18.528], [7.333, 9.743, 20.3], [3.886, 0.331, 23.87], [2.136, 3.101, 22.11], [0.385, 2.774, 23.922], [9.074, 0.689, 19.839], [5.632, 0.381, 21.911], [3.885, 8.025, 23.927], [7.38, 4.498, 20.213], [2.135, 8.351, 22.112], [7.362, 7.012, 20.07], [5.636, 6.88, 23.509], [3.747, 9.871, 13.676], [4.028, 2.994, 17.95], [5.632, 1.627, 23.5], [9.45, 6.106, 14.878], [3.948, 4.518, 20.332], [0.376, 0.333, 23.869], [5.627, 0.588, 19.765], [8.76, 0.89, 15.816], [2.258, 5.63, 19.779], [9.055, 7.333, 18.164], [6.208, 0.047, 15.238], [0.242, 9.701, 20.184], [7.381, 5.584, 23.887], [9.133, 6.881, 23.508], [3.881, 2.773, 23.929], [3.884, 4.217, 22.403], [2.131, 0.378, 21.917], [0.52, 1.744, 19.914], [3.884, 5.583, 23.878], [2.907, 7.07, 17.064], [2.809, 7.4, 13.041], [1.879, 10.09, 10.489], [6.868, 6.433, 15.059], [1.699, 8.224, 13.77], [10.334, 2.837, 14.954], [8.941, 4.317, 12.924], [9.07, 2.079, 18.328], [4.344, 0.414, 15.213], [2.938, 5.876, 15.649], [6.082, 6.939, 17.776], [3.585, 1.698, 19.428], [3.787, 1.802, 16.463], [7.946, 10.48, 14.457], [6.165, 5.458, 16.503], [2.226, 4.193, 18.269], [1.006, 1.823, 17.161], [2.078, 9.459, 18.45], [4.418, 4.704, 16.082], [10.344, 4.499, 14.187], [7.386, 1.002, 12.967], [7.337, 4.097, 16.614], [5.749, 7.267, 12.023], [0.255, 0.905, 15.72], [3.891, 6.965, 19.538], [3.541, 6.498, 14.082]]}, "structure_after_r2SCAN": {"cell_angstrom": [10.5, 10.5, 29.0], "elements": "O O Si O O O O Si O O O Si O O O Si O Si Si O O O O O O O Si O Si Si O O O Si O O Si O Si O Si O O O O Si O O Si O Si O O O O Si O O Si O O Si Si O O Si Si O Si Si O O O Hf O Hf O Hf Hf Hf Hf Hf O O O O O Hf O O O O O O O Hf O Hf O Hf O Hf O O Hf O Hf O Hf O O O Hf O O O O Hf O O O O O Hf O Hf Hf O O O Hf O Hf O O O O Hf O Hf O O O O Be Be O O O O O Ta Ta O O O Ta Ta O O O O Ta O O O Ta O O", "tags": "0111011001111001111101001101100101010000011001100000110001111011000011011112221212222212111212112221222111221211112221221212112112111111222221211111111111111111111111111", "positions_angstrom": [[8.967, 6.445, 8.112], [8.409, 8.573, 14.742], [1.625, 3.321, 11.788], [4.91, 6.832, 9.641], [9.405, 0.626, 7.998], [7.108, 5.171, 11.268], [9.464, 4.895, 10.3], [9.169, 3.607, 6.243], [5.308, 5.463, 5.284], [4.552, 1.729, 13.969], [8.329, 7.044, 12.669], [7.217, 6.765, 11.517], [3.258, 7.454, 11.746], [7.286, 8.563, 7.875], [1.901, 3.538, 7.525], [2.185, 9.65, 13.44], [9.313, 0.176, 10.952], [2.056, 4.374, 8.889], [9.886, 10.408, 9.374], [2.909, 9.478, 9.637], [4.008, 9.13, 7.364], [3.647, 4.689, 9.061], [6.119, 5.39, 7.717], [0.86, 5.498, 8.785], [1.658, 3.532, 10.213], [5.191, 9.189, 10.64], [3.455, 10.267, 8.36], [8.201, 2.736, 10.974], [10.52, 0.589, 11.988], [6.698, 5.622, 6.165], [3.082, 10.198, 5.202], [0.842, 0.43, 9.759], [2.336, 0.606, 7.536], [8.349, 7.02, 14.269], [7.866, 4.524, 5.818], [9.948, 0.205, 13.503], [9.377, 0.523, 6.371], [7.292, 7.122, 5.809], [1.704, 3.716, 5.922], [3.676, 7.601, 5.069], [1.979, 0.696, 5.941], [1.464, 10.161, 12.002], [7.732, 7.506, 10.203], [3.804, 6.419, 7.249], [4.608, 0.813, 8.883], [4.386, 2.184, 12.447], [6.603, 0.782, 10.509], [8.884, 2.026, 5.918], [8.414, 7.812, 8.786], [9.402, 3.874, 7.828], [4.685, 5.792, 8.44], [0.396, 0.261, 5.793], [1.083, 4.559, 12.739], [3.119, 3.163, 12.359], [2.661, 4.949, 5.359], [9.754, 5.168, 8.733], [0.123, 4.007, 5.56], [0.578, 2.108, 12.07], [7.055, 1.826, 11.624], [5.808, 2.814, 11.998], [1.912, 0.408, 14.49], [7.172, 8.71, 6.242], [8.435, 4.272, 11.356], [4.097, 0.951, 11.435], [8.358, 9.813, 5.872], [4.127, 9.036, 5.748], [3.829, 6.07, 5.666], [2.122, 2.226, 5.365], [4.64, 7.705, 10.995], [5.092, 0.25, 10.341], [5.762, 9.239, 5.576], [9.66, 8.819, 9.08], [5.966, 9.537, 18.216], [7.743, 3.229, 18.435], [6.165, 1.933, 18.018], [4.21, 9.505, 22.227], [0.709, 5.623, 23.707], [2.457, 1.668, 23.33], [4.128, 8.562, 18.085], [7.706, 4.261, 22.237], [5.928, 5.812, 19.684], [2.459, 6.92, 23.335], [9.448, 5.671, 21.755], [7.71, 8.068, 23.762], [9.446, 0.42, 21.744], [0.708, 8.066, 23.758], [4.22, 9.793, 20.084], [0.708, 4.257, 22.232], [9.206, 9.819, 18.253], [4.133, 9.129, 16.22], [1.248, 4.827, 15.633], [5.961, 8.39, 21.946], [5.834, 4.431, 18.193], [2.457, 5.67, 21.752], [0.953, 6.988, 19.38], [0.426, 8.71, 18.171], [7.706, 2.816, 23.76], [7.708, 9.506, 22.227], [9.455, 3.144, 21.943], [9.592, 5.956, 19.571], [9.457, 8.39, 21.943], [0.707, 9.506, 22.229], [7.703, 0.374, 23.701], [0.796, 4.525, 20.054], [7.69, 8.436, 18.523], [0.511, 9.688, 16.418], [9.454, 1.67, 23.329], [5.956, 3.144, 21.946], [2.431, 0.445, 19.709], [5.96, 5.672, 21.754], [7.66, 1.774, 19.966], [9.555, 4.568, 18.171], [0.619, 3.24, 18.296], [7.628, 9.761, 20.132], [4.21, 0.371, 23.7], [2.46, 3.141, 21.94], [0.708, 2.814, 23.753], [9.403, 0.721, 19.672], [5.955, 0.421, 21.742], [4.209, 8.065, 23.758], [7.706, 4.507, 20.048], [2.458, 8.391, 21.943], [7.672, 7.034, 19.925], [5.96, 6.92, 23.34], [3.808, 9.687, 13.553], [4.359, 2.867, 17.731], [5.956, 1.666, 23.33], [9.549, 6.09, 14.818], [4.231, 4.564, 20.171], [0.7, 0.373, 23.7], [5.95, 0.584, 19.587], [8.904, 0.761, 15.787], [2.597, 5.687, 19.529], [9.372, 7.336, 18.023], [6.328, -0.103, 15.118], [0.578, 9.754, 20.045], [7.705, 5.624, 23.717], [9.457, 6.921, 23.339], [4.205, 2.813, 23.76], [4.208, 4.257, 22.234], [2.455, 0.418, 21.747], [0.859, 1.778, 19.684], [4.208, 5.623, 23.709], [2.92, 6.824, 17.361], [2.74, 7.263, 13.154], [1.872, 10.1, 10.449], [6.953, 6.384, 14.9], [1.638, 8.201, 13.72], [10.334, 2.733, 14.84], [8.938, 4.263, 12.9], [9.384, 2.092, 18.157], [4.472, 0.16, 15.101], [2.89, 5.587, 15.924], [6.361, 6.852, 17.642], [3.953, 1.731, 19.337], [3.989, 1.451, 16.479], [8.104, 10.432, 14.382], [6.314, 5.38, 16.348], [2.58, 4.178, 18.024], [1.256, 1.869, 16.924], [2.39, 9.504, 18.304], [4.56, 4.537, 16.034], [10.348, 4.433, 14.154], [7.491, 1.056, 12.984], [7.571, 4.092, 16.424], [5.802, 7.248, 12.065], [0.408, 0.881, 15.589], [4.271, 7.016, 19.504], [3.27, 6.386, 14.377]]}, "run_times": ["melt and quench of 2 cells with the learned potential PET-MAD, 64 runs (169 atoms): 2,091 to 5,476 s each on 4 vCPUs (AMD EPYC, Intel Xeon).", "r²SCAN relaxation, 128 runs (169 atoms): 141 to 1,250 s each on 16 vCPUs (AMD EPYC, Intel Xeon).", "HSE06 single point, 4 runs (169 atoms): 439 to 1,078 s each on 16 vCPUs (AMD EPYC, Intel Xeon)."]}